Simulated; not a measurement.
{"what": "Modifying a surface, as before an etch: added Cl, on bare Mo(211)", "coverage": "12 Cl atoms in the cell, which is 12.4 per nm², or 3/2 for each (1×1) cell of the unreconstructed face", "series": "The coverage changes, through 1, 2, 4, 6, 8, 12 and 16 in the cell.", "method": "Plane-wave PAW DFT in our DFT code, with a smooth cutoff centred on 570 eV, a shifted 3×4 mesh, a dipole correction, and Gaussian smearing of 0.2 eV, extrapolated to zero. Slabs and gases were relaxed in r²SCAN+rVV10. RPBE and rev-vdW-DF2 are single points on the r²SCAN+rVV10 structures and lattice, and of those only rev-vdW-DF2 has dispersion. The cell keeps the untreated lattice, so a modified layer can be strained. Energies have no zero-point, thermal or spin–orbit terms, and none is a barrier. Each slab's energy had a search for lower electronic states, spin-polarised ones included. Each gas is the lowest of a few shapes, in each functional's own lowest spin, which needn't be the measured ground state.", "starting_surface": "Mo₆₄, over 96.8 Å². The slab was cut from the bulk crystal, with 8 atomic layers. The lowest 3 are held at the bulk's places.", "search": "Basin hopping with short anneals, on the learned potentials PET-MAD-XS and PET-MAD-S (1.6), which have no spin, tried 18,867 structures, with the added atoms on the surface, in its bonds and beneath it. The lowest structures at a neighbouring coverage (after a further search) and with other added elements were also tried here, first on a learned potential. The surface's own atoms could move, but none was added or lost. A structure didn't count if a molecule had come off, if two like added atoms had bonded, if one lay among the held atoms, or if it stood over 6 Å above the starting top. DFT calculated 8 of them and relaxed 7, with PET-MAD-S choosing the optimiser's steps. 8 others went uncalculated, for want of time. The lowest in this cell needn't be the real surface's form, nor one that it can reach.", "known_errors": "This kind's check against measurements passed for structures, and missed for energies and levels. In r²SCAN+rVV10, 25 bond lengths of adatoms on metals, Si and Ge were off by a mean 1.3% (0.03 Å), and the commonest site was right in all 30 layers, though for I on Ni(100) the lowest structure was a rebuilt one, and not the measured overlayer. It overbound H, O, Cl and I on metals by a mean 12% of the bond to the free atom (0.41 eV in 14 cases, against a mark of 8%), and by 28% in the four with a halogen. On those 14, rev-vdW-DF2 erred by 12% and RPBE by 5%. They take the lowest calculated coverage, which can be below the measured one. In r²SCAN+rVV10, eight changes of a work function, ionisation energy or electron affinity were off by a mean 38% (0.51 eV, against a mark of 25%), and 11 of 12 measured signs were right. The largest error was 87% (2.6 eV), for O on diamond, where the search found a rebuilt layer that the real surface needn't have. Against nine measured enthalpies of reactions among main-group gases, the bare electronic energies were off by a mean 2% (0.16 eV) in r²SCAN+rVV10, 8% in RPBE, 5% in rev-vdW-DF2 and 2% in HSE06. Against four of tungsten's fluorides, which also lack spin–orbit coupling, r²SCAN+rVV10 overbound by a mean 7% (0.9 eV). Removal energies haven't been checked against measurements, and aren't etch rates. They can jump by several eV between coverages, with how well the hole heals. Of about 1,600 whose remaining atoms another calculation also reached, a fifth were over 10% lower with the rest in its lowest known form. RPBE's removal energies can be far below the others'. In one test each on Si, TiN and HfO₂, relaxing the slabs in RPBE at its own volume raised them by 1, 5 and 19% (up to 0.65 eV), which closed under a fifth of that difference. A second search, twice as hard and from another seed, ended over 0.05 eV a cell above or below the first in 3 of 78 plain overlayers, and in 33 of 76 rebuilt layers. Those 33 differed by a median 3% of the mean reaction energy (0.04 eV), and four by over 10%. On the same structures and one k-point, VASP differed from our DFT code by a mean 0.7% in both 173 reaction energies (0.01 eV) and 100 removal energies (0.03 eV).", "doubts": ["Some of these results are doubtful; see the notes after them."], "lowest_structure_in_r²SCAN+rVV10": "The added atoms lie on the surface, and break none of its back bonds.", "reaction_energies_eV (negative is downhill)": [{"reaction": "1/2 Cl₂(g) → Cl(surface)", "mean_from_the_starting_surface": {"r²SCAN+rVV10": -2.79, "RPBE": -1.93, "rev-vdW-DF2": -2.54}, "methods_on_its_sign": "they agree", "mean_from_8_to_12_in_the_cell": {"r²SCAN+rVV10": -1.92, "RPBE": -0.83, "rev-vdW-DF2": -1.72}}, {"reaction": "Cl(g) → Cl(surface)", "mean_from_the_starting_surface": {"r²SCAN+rVV10": -4.1, "RPBE": -3.22, "rev-vdW-DF2": -3.95}, "methods_on_its_sign": "they agree"}, {"reaction": "HCl(g) → Cl(surface) + 1/2 H₂(g)", "mean_from_the_starting_surface": {"r²SCAN+rVV10": -1.83, "RPBE": -1.02, "rev-vdW-DF2": -1.68}, "methods_on_its_sign": "they agree"}], "taking_off_an_atom": {"about": "The energy to take one atom of the surface into the gas, alone or with ligands from within 5 Å. PET-MAD-S ranked up to 12 unlike atoms that have enough within that reach, mostly with only their own and the nearest others, and DFT relaxed what the easiest of those left behind. That had no further search, so each value is an upper bound on its reaction's energy in this cell. A lone atom was taken from a modified site. Bonds and moves are net changes, since a like atom can drop into the hole. Only these products were tried.", "from_this_surface": [{"leaves_as": "Mo(g)", "its_unpaired_electrons_in_r²SCAN+rVV10": 6, "energy_eV": {"r²SCAN+rVV10": 7.7, "RPBE": 6.87, "rev-vdW-DF2": 8.22}, "methods_on_the_sign": "they agree", "bonds_cut": {"Mo–Mo": 5, "Mo–Cl": 3}, "atoms_tried": 3, "largest_move_of_the_rest_Å": 0.25, "doubts": ["Some of these results are doubtful; see the notes after them."], "notes_on_the_results": {"doubts": ["It's magnetic in r²SCAN+rVV10 (1.1 μB over all atoms) but hardly or not at all in RPBE, so that may be r²SCAN's known excess of magnetism."]}}, {"leaves_as": "MoCl₄(g)", "its_unpaired_electrons_in_r²SCAN+rVV10": 2, "energy_eV": {"r²SCAN+rVV10": 4.42, "RPBE": 0.17, "rev-vdW-DF2": 4.23}, "methods_on_the_sign": "they agree", "bonds_cut": {"Mo–Mo": 5, "Mo–Cl": 11}, "its_ligands": "It had 3 of its 4 ligands, but by the net change it left 1 of those behind, and took 2 from other atoms.", "atoms_tried": 4, "largest_move_of_the_rest_Å": 1.66, "doubts": ["Some of these results are doubtful; see the notes after them."], "with_the_rest_in_its_lowest_known_form": {"about": "Another calculation reached a lower structure of the remaining atoms, by taking Mo off the surface with added Cl (8 in the cell). Getting there from this one may take several hops, which weren't calculated.", "energy_eV": {"r²SCAN+rVV10": 3.87, "RPBE": -0.36, "rev-vdW-DF2": 3.71}}, "notes_on_the_results": {"doubts": ["It's magnetic in r²SCAN+rVV10 (0.6 μB over all atoms) but hardly or not at all in RPBE, so that may be r²SCAN's known excess of magnetism."]}}, {"leaves_as": "MoCl₅(g)", "its_unpaired_electrons_in_r²SCAN+rVV10": 1, "energy_eV": {"r²SCAN+rVV10": 7.98, "RPBE": 3.35, "rev-vdW-DF2": 7.28}, "methods_on_the_sign": "they agree", "bonds_cut": {"Mo–Mo": 5, "Mo–Cl": 11}, "its_ligands": "It had 3 of its 5 ligands, and took 2 from other atoms.", "atoms_tried": 4, "largest_move_of_the_rest_Å": 0.34, "doubts": ["Some of these results are doubtful; see the notes after them."], "notes_on_the_results": {"doubts": ["It's magnetic in r²SCAN+rVV10 (1.0 μB over all atoms) but hardly or not at all in RPBE, so that may be r²SCAN's known excess of magnetism."]}}], "from_the_starting_surface": [{"leaves_as": "Mo(g)", "its_unpaired_electrons_in_r²SCAN+rVV10": 6, "energy_eV": {"r²SCAN+rVV10": 7.0, "RPBE": 6.47, "rev-vdW-DF2": 7.65}, "methods_on_the_sign": "they agree", "bonds_cut": {"Mo–Mo": 5}, "atoms_tried": 3, "largest_move_of_the_rest_Å": 0.06, "doubts": ["Some of these results are doubtful; see the notes after them."], "notes_on_the_results": {"doubts": ["It's magnetic in r²SCAN+rVV10 (1.6 μB over all atoms) but hardly or not at all in RPBE, so that may be r²SCAN's known excess of magnetism.", "In r²SCAN+rVV10 the program warned of: unconfirmed state.", "In RPBE the program warned of: unconfirmed state.", "In rev-vdW-DF2 the program warned of: unconfirmed state."]}}]}, "the_modified_layer": {"about": "All in r²SCAN+rVV10, as means over each group. For the surface's own atoms, two numbers are the values before and after the modification. Bonds are judged by distance. A back bond joins two of the starting surface's atoms, other than H and terminal groups, and counts as broken once it's 25% longer or another atom has gone into it. ICOHP (more negative for a stronger covalent bond, and not a bond energy) and the bond order ICOBI come from our DFT code's own, still provisional projection, and compare only between bonds of the same elements. Bader's charges are left out where their basins are in doubt. Löwdin's depend on the projection, and show only trends.", "added_atoms": [{"atoms": "8 Cl, bonded to 3 Mo", "height_over_those_Å": 1.67, "Bader_charge_e": -0.56, "Löwdin_charge_e": -0.16, "Cl–Mo": {"length_Å": 2.498, "range_Å": [2.44, 2.53], "ICOHP_eV": -2.15, "ICOBI": 0.3}}, {"atoms": "4 Cl, bonded to 2 Mo", "height_over_those_Å": 2.15, "Bader_charge_e": -0.55, "Löwdin_charge_e": -0.31, "Cl–Mo": {"length_Å": 2.486, "ICOHP_eV": -2.47, "ICOBI": 0.37}}], "lowest_and_highest_added_atom_over_the_starting_top_Å": [1.38, 2.23], "mean_distance_to_the_nearest_like_added_atom_Å": {"Cl": 3.04}, "the_surface's_atoms": [{"atoms": "8 Mo, bonded to 1 Cl of the added atoms", "rise_Å": 0.02, "Bader_charge_e": [0.05, 0.25], "change_of_Löwdin_charge_e": 0.12, "back_bonds_an_atom": {"before": 7.0, "kept": 7.0}, "kept_back_bonds": {"to": "Mo", "length_Å": [2.704, 2.727], "ICOHP_eV": [-2.13, -2.02], "ICOBI": [0.56, 0.518]}}, {"atoms": "8 Mo, bonded to 3 Cl of the added atoms", "rise_Å": 0.09, "Bader_charge_e": [-0.16, 0.53], "change_of_Löwdin_charge_e": 0.3, "back_bonds_an_atom": {"before": 5.0, "kept": 5.0}, "kept_back_bonds": {"to": "Mo", "length_Å": [2.644, 2.693], "ICOHP_eV": [-2.58, -2.19], "ICOBI": [0.743, 0.604]}}], "broken_back_bonds_in_the_cell": 0, "the_cell's_net_and_summed_absolute_moments_μB": {"before": [0.0, 1.5], "after": [0.81, 1.0], "note": "1.0 of that last sum lies on the held atoms at the slab's back, and not in the modified layer."}}, "levels_eV": {"work_function_before_and_after": {"r²SCAN+rVV10": [4.2, 5.11], "RPBE": [3.93, 4.83], "rev-vdW-DF2": [4.35, 5.14]}, "its_change": {"r²SCAN+rVV10": 0.91, "RPBE": 0.89, "rev-vdW-DF2": 0.79}}, "other_structures": {"others_that_r²SCAN+rVV10_relaxed_to_within_0.01_to_0.2_eV_a_cell": 0, "some_with_other_sites_or_bonds (which needn't be the next lowest)": [{"r²SCAN+rVV10_energy_above_this_one_eV_a_cell": 2.74, "added_atoms": "6 Cl bonded to 3 Mo; 3 Cl bonded to 2 Mo; 2 Cl bonded to 1 Mo; 1 Cl bonded to 4 Mo. Broken bonds of the surface's own: 6. New ones: 4."}, {"r²SCAN+rVV10_energy_above_this_one_eV_a_cell": 2.77, "added_atoms": "6 Cl bonded to 3 Mo; 5 Cl bonded to 2 Mo; 1 Cl bonded to 1 Mo. Broken bonds of the surface's own: 6. New ones: 4."}, {"r²SCAN+rVV10_energy_above_this_one_eV_a_cell": 2.95, "added_atoms": "6 Cl bonded to 2 Mo; 4 Cl bonded to 3 Mo; 1 Cl bonded to 1 Mo; 1 Cl bonded to 3 Mo, with at least one of those over 0.6 Å above it. Broken bonds of the surface's own: 7. New ones: 4."}]}, "structure": {"about": "Relaxed in r²SCAN+rVV10, in Cartesian Å, and without its 32 deepest atoms.", "cell": [[10.891, 0.0, 0.0], [0.0, 8.893, 0.0], [0.0, 0.0, 28.0]], "added": ["Cl 7.66 4.45 13.01", "Cl 4.94 8.89 13.01", "Cl 2.22 4.45 13.01", "Cl 10.38 8.89 13.01", "Cl 4.91 5.97 12.16", "Cl 2.19 7.37 12.16", "Cl 10.36 5.97 12.16", "Cl 7.63 7.37 12.16", "Cl 7.63 1.53 12.16", "Cl 4.91 2.92 12.16", "Cl 2.19 1.53 12.16", "Cl 10.36 2.92 12.16"], "others": ["Mo 3.51 4.45 10.87", "Mo 6.23 0.00 10.87", "Mo 8.95 4.45 10.87", "Mo 0.78 0.00 10.87", "Mo 3.72 0.00 10.86", "Mo 6.44 4.45 10.86", "Mo 9.16 0.00 10.86", "Mo 1.00 4.45 10.86", "Mo 4.64 6.62 9.72", "Mo 4.64 2.28 9.72", "Mo 7.36 6.72 9.72", "Mo 7.36 2.17 9.72", "Mo 10.08 6.62 9.72", "Mo 10.08 2.28 9.72", "Mo 1.92 6.72 9.72", "Mo 1.92 2.17 9.72", "Mo 5.51 0.00 8.40", "Mo 8.23 4.45 8.40", "Mo 0.06 0.00 8.40", "Mo 2.79 4.45 8.40", "Mo 5.50 4.45 8.38", "Mo 8.22 0.00 8.38", "Mo 0.06 4.45 8.38", "Mo 2.78 0.00 8.38", "Mo 6.37 2.23 7.14", "Mo 6.37 6.66 7.14", "Mo 9.10 2.21 7.14", "Mo 0.93 2.23 7.14", "Mo 0.93 6.66 7.14", "Mo 3.65 2.21 7.14", "Mo 9.10 6.68 7.14", "Mo 3.65 6.68 7.14"]}, "notes_on_the_results": {"doubts": ["It's magnetic in r²SCAN+rVV10 (1.0 μB over all atoms) but hardly or not at all in RPBE, so that may be r²SCAN's known excess of magnetism.", "Of the starting surface: It's magnetic in r²SCAN+rVV10 (1.5 μB over all atoms) but hardly or not at all in RPBE, so that may be r²SCAN's known excess of magnetism."]}, "run_times": ["r²SCAN+rVV10 relaxation of the starting surface in our DFT code, with other functionals' single points (64 atoms): 2,673 s on 32 vCPUs (AMD EPYC).", "r²SCAN+rVV10 relaxations of a gas in our DFT code, with other functionals' single points, 7 runs (1 to 6 atoms): 29 to 924 s each on 8 vCPUs (AMD EPYC, Intel Xeon).", "relaxations with the treatment undone, on the learned potential PET-MAD-S (1.6): 24 s on 32 vCPUs (AMD EPYC 9755).", "r²SCAN+rVV10 relaxations of the surfaces that products leave behind, in our DFT code, with other functionals' single points, 2 runs (63 to 71 atoms): 2,198 to 19,032 s each on 32 vCPUs (AMD EPYC, Intel Xeon).", "basin hopping on the learned potentials PET-MAD-XS and PET-MAD-S (1.6), 3 runs (76 atoms): 1,198 to 1,568 s each on 16 vCPUs (AMD EPYC, Intel Xeon).", "r²SCAN+rVV10 relaxations of a coverage's candidates in our DFT code, with other functionals' single points, 4 runs (76 atoms): 5,876 to 23,961 s each on 32 vCPUs (AMD EPYC, Intel Xeon).", "relaxations with a learned potential, and not DFT, 2 runs (76 atoms): 1 s each on one shared H100."]}